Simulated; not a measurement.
{"formula": "Rb2Pd3Se4", "space_group": "Fddd", "property": "point defect", "of": {"defect": "As on Se's site"}, "method": {"name": "HSE06 supercell at one k-point, with the atoms held where r²SCAN+rVV10 left them after a search in PBEsol, and corrected for its size", "program": "VASP 6.6.1, with our DFT code for the band gap and the permittivities, and pydefect 0.10.1 for the correction"}, "notes": ["Charges from +1 to −1 were calculated, in a supercell of 54 atoms whose images lie 11.0 Å apart. There, at one mean-value k-point, away from Γ, VASP relaxed nine defect structures with PBEsol, and then, with r²SCAN+rVV10, the best at each charge that the defect held. A relaxation stops, often at its first step in the second functional, once it is predicted to gain under 4 meV more in the first or 8 meV in the second, and that gain is counted. One that runs out of steps may have up to 50 meV left. The size correction (after Kumagai and Oba) uses a static permittivity of 8.7 to 10.7 by axis.", "Only the nearest neighbours are listed, so longer bonds may be left out."], "caution": "Some of these results are doubtful; see the notes after them.", "values": {"host_band_gap_eV": 1.63, "stable_charges": [1, 0, -1], "transition_levels": [{"charges": "+1/0", "above_valence_band_eV": 0.08, "below_conduction_band_eV": 1.55}, {"charges": "0/-1", "above_valence_band_eV": 0.73, "below_conduction_band_eV": 0.89}]}, "structure": {"origin_choice": 2, "cell": {"a": 6.36, "b": 11.051, "c": 26.861}, "sites": [["Rb", "16g", 0.125, 0.125, 0.5502], ["Pd", "8a", 0.125, 0.125, 0.125], ["Pd", "16g", 0.125, 0.125, 0.3746], ["Se", "32h", 0.1217, 0.2914, 0.0637]], "relaxed_in": "r²SCAN+rVV10", "starting_structure": "a calculated one from the Materials Project"}, "ground_state": {"method": "r²SCAN+rVV10", "program": "our DFT code", "energy_above_hull_meV_per_atom": 0, "magnetic_order": "none"}, "notes_on_the_results": {"notes": ["VASP then ran HSE06 on three of the defect's structures and on the perfect cell, with the atoms held. Those are the states that were stable in r²SCAN or might become so, and the hybrid hasn't tested any other charge. The valence-band top is the perfect cell's highest level, moved by r²SCAN's step from its k-point to the true top, and the gap of 1.6 eV is HSE06's by our DFT code.", "As the Fermi level rises through the gap, the defect's charge goes from +1 to 0, then −1. (+1/0) lies 0.08 eV above the valence-band top and 1.55 eV below the conduction-band bottom. (0/−1) lies 0.73 eV above the valence-band top and 0.89 eV below the conduction-band bottom.", "Counting from the valence-band top, the study from r²SCAN+rVV10's energies, in the same gap, has (+1/0) at 0.23 eV; (0/−1) at 0.79 eV.", "At a charge of −1, it has 3 Pd at 2.44 Å, where Se had 3 Pd at 2.47 Å. At a charge of 0, with one unpaired electron and 82% of the atoms' spin on one As, three Pd and three Se, it has 3 Pd at 2.44 Å, where Se had 3 Pd at 2.47 Å. At a charge of +1, it has 3 Pd at 2.43 Å, where Se had 3 Pd at 2.47 Å.", "The level (+1/0) lies so near the valence-band top that the charge +1 may not be stable.", "The remaining notes are on the crystal's structure and ground state.", "At its size, the gap in r²SCAN+rVV10 is typically 20 to 40% too narrow, by our tests, and can be under half the real one."], "on_the_method": {"known_error": "Only two deep acceptors' levels were checked, which were 0.06 and 0.13 eV deeper than measured."}}, "run_times": {"this_property": ["Our DFT code, r²SCAN single point, 2 runs (18 atoms): 17 s (20 k-points) and 32 s (96 k-points) on 4 vCPUs (AMD EPYC).", "Our DFT code, r²SCAN single point with band energies, 3 runs (18 atoms, 20 k-points): from 12 s (bands at 34 k-points) to 15 s (bands at 43 k-points) on 16 vCPUs (AMD EPYC), summing to 40 s.", "Our DFT code, HSE06 single point with band energies (18 atoms, 50 k-points, bands at 4 k-points): 5.9 min on 32 vCPUs (AMD EPYC).", "Our DFT code, r²SCAN single point with band energies (18 atoms, 75 k-points, bands at 4 k-points): 14 s on 4 vCPUs (AMD EPYC).", "Our DFT code, r²SCAN DFPT Γ-point phonons, permittivity and Born charges with their ground state (18 atoms, 75 k-points, further k-points of its own for the field's response): 2.0 min on 16 vCPUs (AMD EPYC).", "pydefect, finite-size charge corrections, 15 runs: 2 to 3 s each on 4 vCPUs, summing to 31 s.", "Its runs, timed or not, include those on the perfect crystal, and the semilocal search for the defect's structures."]}}